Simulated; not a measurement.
{"formula": "CePd2Ga3", "space_group": "P6/mmm", "property": "magnetic ground state among collinear orders", "method": {"name": "r²SCAN", "program": "dft", "known_error": "On compounds of Ce, Yb and the actinides in our tests, it told rightly whether a magnet has a net moment or is an antiferromagnet in 29 of 41, and gave moments to 30 of 43 that have no magnetic order."}, "notes": ["The moments are spins alone, and a site's is that within a sphere whose radius is about 0.4 of its atom's shortest bond.", "r²SCAN leaves the 4f electron of trivalent Ce at the Fermi level, which can make an insulator a metal. A partly filled 4f shell has several states in r²SCAN, and a calculation can end in one that is up to 0.1 eV per atom above the lowest.", "r²SCAN can give a metal moments that are too large, or that the real one lacks, and can choose the wrong order.", "The moment on Ce is the spin alone, without the orbital moment, which opposes the spin and is usually larger."], "caution": "Some of these results are doubtful; see the notes after them.", "structure": {"cell": {"a": 5.382, "c": 4.29}, "sites": [["Ce", "1a", 0, 0, 0], ["Pd", "2c", "1/3", "2/3", 0], ["Ga", "3g", 0.5, 0, 0.5]], "relaxed_in": "r²SCAN", "starting_structure": "a measured one from the Crystallography Open Database"}, "values": {"magnetic_order": "antiferromagnetic", "kind_of_order_is_decided_in_this_method": false, "net_moment_μB_per_formula_unit": 0.0, "site_moments_μB": {"Ce": [0.9, -0.9]}, "list_of_orders_from_another_structure_or_filling": [{"order": "the ground state's order (spins opposed in all of the Ce–Ce pairs at 4.28 Å and 2/3 at 5.37 Å)", "energy_meV_per_magnetic_atom": -46}, {"order": "spins opposed in none of the Ce–Ce pairs at 4.28 Å and 2/3 at 5.37 Å", "energy_meV_per_magnetic_atom": -38}, {"order": "parallel spins", "energy_meV_per_magnetic_atom": 0}, {"order": "spins opposed in all of the Ce–Ce pairs at 4.28 Å and none at 5.37 Å", "energy_meV_per_magnetic_atom": 4.3}]}, "measured": ["The measured magnetic order is ferromagnetic, at low temperature (Bauer et al., Zeitschrift für Physik B Condensed Matter, 1993).", "A real order can be non-collinear, or repeat over a longer distance than any of the few arrangements that are calculated."], "ground_state": {"method": "r²SCAN", "program": "dft", "energy_above_hull_meV_per_atom": 13}, "notes_on_the_results": {"notes": ["By their coarse meshes of k-points, the list's energies can be several meV off.", "The magnetic order is undecided, since the lowest states are too close to rank with confidence. One of them has a net moment of 0.9 μB per formula unit, and the values are for another. Spins are opposed in all of the Ce–Ce pairs at 4.29 Å and in 2/3 at 5.38 Å. The spins form alternating (101) layers, 3.2 Å apart.", "This is the lowest state found from five collinear starts. The list's distances and energies, per Ce, are from rougher runs with fewer k-points, on the structure to which parallel spins first relaxed. With the two compared states relaxed and with the full k-points, this state lies 2.3 meV per Ce below parallel spins. The list leaves out the state without moments, which lies at +81.", "Parallel spins gain 94 meV per Ce by a distortion that changes the crystal's symmetry, to which an opposed order led, and the comparison allows for that. Much of that gain may come from another filling of the f orbitals, and not from the atoms' moves.", "The list is from before parallel spins gained 94 meV per Ce, so its differences hold much of that gain, and aren't couplings of the spins."]}}